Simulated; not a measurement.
{"formula": "Rb3GdI4Br2", "space_group": "C2", "property": "lattice thermal conductivity", "of": {"temperature_K": 600}, "method": {"name": "the phonons' Boltzmann equation by relaxation times, with three-phonon and isotope scattering but none by spins, and wave-like tunnelling between branches, on forces from r²SCAN+rVV10", "program": "The DFT code and phono3py 4.13, with our own scripts for the force constants", "known_error": "In our tests near 300 K, some in PBEsol, crystals that were too anharmonic for this method or had imaginary modes came out at 0.3 to 4 times the measured value."}, "notes": ["I and Br are ordered here on sites with like surroundings, over which a real sample may mix them at random. The conductivity is the ordered model's. Scattering by disorder is left out, so the disordered alloy's may be several times lower, above all where it mixes unlike masses.", "The forces are those of the ferromagnetic state that was calculated, at 0 K. Heat that the spins carry is left out, and so is their scattering of phonons. That scattering would lower the lattice's part, above all where the spins are disordered. In our test at 300 K, MnF₂, MnO and MnTe, and NiO and Fe₂O₃ with a U, came out at 0.7 to 1.4 times their measured conductivities, but Cr₂O₃ at 3.4 times.", "An element's sites are numbered in the order in which the structure lists them.", "Wavevectors q are in the reciprocal axes of the conventional cell.", "The values leave out spin–orbit coupling.", "The remaining notes are on the crystal's structure and ground state.", "The gap of a halide in r²SCAN+rVV10 is typically 25 to 35% too narrow, by our tests.", "With spin–orbit coupling a gap in r²SCAN+rVV10 is usually too narrow, so it needn't be nearer the real one than the gap without.", "r²SCAN+rVV10 can choose the wrong magnetic order, or give one to a crystal that really has none."], "caution": "Some of these results are doubtful; see the notes after them.", "values": {"conductivity_W_per_m_K": null}, "structure": {"cell": {"a": 8.716, "b": 14.293, "c": 8.347, "beta": 111.93}, "sites": [["Rb", "2a", 0, 0, 0], ["Rb", "2a", 0, 0.3258, 0], ["Rb", "2b", 0, 0.8676, 0.5], ["Gd", "2a", 0, 0.6531, 0], ["I", "4c", 0.1891, 0.6596, 0.7548], ["I", "4c", 0.2322, 0.8021, 0.2366], ["Br", "4c", 0.2211, 0.5143, 0.1998]], "relaxed_in": "r²SCAN+rVV10", "starting_structure": "a calculated one, made by putting other elements into a structure from the Materials Project or the Crystallography Open Database and relaxing it with the learned potential PET-OMat"}, "ground_state": {"method": "r²SCAN+rVV10", "program": "dft", "energy_above_hull_meV_per_atom": 68, "magnetic_order": "ferromagnetic", "kind_of_order_is_decided_in_this_method": false}, "notes_on_the_results": {"notes": ["The conductivity isn't settled, since the fitted force constants give imaginary phonons, among them one of 7i cm⁻¹ at q = (1/2, 1/2, 1/2) (in the Brillouin zone of C2), with 43% of its kinetic energy on I (23% on I2 and 20% on I1), 42% on Rb (25% on Rb2 and 14% on Rb3) and 12% on Br, which may be the fit's error or a real instability.", "With the imaginary modes simply left out, phono3py gives 0.24 W/(m K) at 600 K, as a mean over directions, with principal values from 0.19 to 0.29. That is by relaxation times and tunnelling, and without four-phonon scattering. It may be far off, and counts as no value. In our test in DFT, five real crystals with modes of up to 110i cm⁻¹ came out at 0.3 to 1.9 times their measured conductivities.", "Its harmonic spectrum, by frozen waves, leaves it unsettled whether any mode is imaginary. The lowest came out at 7i cm⁻¹ at q = (1/2, 1/2, 1/2).", "The remaining notes are on the crystal's structure and ground state.", "The magnetic order is undecided, since the lowest states are too close to rank with confidence. The spins lie 8.3 Å or more apart and hardly couple, so they would be paramagnetic at all but the lowest temperatures."]}, "run_times": {"this_property": ["Drawing of randomly displaced supercells: 1 s on 4 vCPUs (AMD EPYC).", "r²SCAN+rVV10 single point, 146 runs (spin-polarised): from 7 s (30 atoms, 2 k-points) to 79 s (40 atoms, 4 k-points) on 16 vCPUs, summing to 43 min.", "PBEsol single point (10 atoms, 3×3×3 k-mesh, spin-polarised): 25 s on 4 vCPUs (Intel Xeon).", "PBEsol relaxation, 2 runs (10 atoms, spin-polarised): 19 s (84 k-points, 2 steps) and 28 s (3×3×3 k-mesh, 7 steps) on 16 vCPUs (Intel Xeon).", "PBEsol single point with band energies, 2 runs (10 atoms, 84 k-points, spin-polarised): 13 s (bands at 33 k-points) and 22 s (bands at 54 k-points) on 16 vCPUs (AMD EPYC).", "PBEsol DFPT permittivity and Born charges with their ground state (10 atoms, 36 k-points, further k-points of its own for the field's response, spin-polarised): 41 s on 16 vCPUs (AMD EPYC).", "phono3py, harmonic phonons, after a fit of force constants to given forces (10 atoms, 990 q-points): 1.7 min on 16 vCPUs (Intel Xeon).", "phono3py, phonon Boltzmann transport by relaxation times with three-phonon scattering, after a fit of force constants to given forces (10 atoms, 990 q-points): 4.0 min on 16 vCPUs (Intel Xeon).", "Together these used 14 vCPU-hours."]}}